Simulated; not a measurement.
{"formula": "Ra2YReO6", "space_group": "Fm-3m", "property": "band gap", "method": {"name": "HSE06, without phonons or spin–orbit coupling", "program": "dft", "known_error": "In our one test on a magnet of a 4d or 5d metal HSE06's gap was about 2 eV wider than the measured one, and in 44 magnetic insulators of 3d metals it missed by 0.7 eV on average."}, "notes": ["Whether the gap is direct is judged in the zone of the magnetic cell, which is twice as large as the crystal's primitive cell and folds its bands.", "HSE06 with spin–orbit coupling isn't set up here for magnets.", "Spin–orbit coupling, which is left out, may change this gap.", "The remaining notes are on the crystal's structure and ground state.", "Nearly all the compounds of Ra from which the hull is built are copies of like elements' compounds, so a missing competing phase is likelier than usual.", "Without a U, r²SCAN can turn an insulating oxide or halide with moments into a metal.", "The magnetic orders were compared without spin–orbit coupling, which is strong on Re, and can change which is lowest.", "r²SCAN can give a metal moments that are too large, or that the real one lacks, and can choose the wrong order."], "caution": "Some of these results are doubtful; see the notes after them.", "values": {"band_gap_eV": 0.76, "gap_type": "indirect, but nearly direct", "least_direct_gap_eV": 0.78, "band_gap_with_spin_orbit_eV": null}, "structure": {"cell": {"a": 8.469}, "sites": [["Ra", "8c", 0.25, 0.25, 0.25], ["Y", "4a", 0, 0, 0], ["Re", "4b", 0.5, 0.5, 0.5], ["O", "24e", 0.2663, 0, 0]], "relaxed_in": "r²SCAN", "starting_structure": "a guess, made by putting other elements into another crystal's structure, with its cell estimated from like compounds, by learned potentials and a fit to DFT's volumes"}, "ground_state": {"method": "r²SCAN", "program": "dft", "energy_above_hull_meV_per_atom": 0, "band_gap_eV": 0.0, "band_gap_with_spin_orbit_eV": 0.0, "magnetic_order": "antiferromagnetic", "kind_of_order_is_decided_in_this_method": false}, "notes_on_the_results": {"notes": ["HSE06 can hold up moments and open a false gap in a compound of a 4d or 5d metal that is really a metal, as many ruthenates and molybdates are.", "The structure was relaxed as a metal's, since r²SCAN leaves it no gap.", "The remaining notes are on the crystal's structure and ground state.", "The magnetic order is undecided, since the lowest states are too close to rank with confidence.", "The Re ions lie on a symmetry axis and, by a rough count from the net moment, may have their d level partly filled. Uniform strains that split it led to no clearly lower state, but no run started from a Jahn–Teller distortion that alternates from ion to ion. So r²SCAN could have missed a gap that needs such a distortion, or an order of the orbitals or charges.", "In its magnetic order, a distortion strains the crystal by up to 0.7% and shifts atoms by up to 0.02 Å, which is averaged out in the structure that is given.", "Spin–orbit coupling takes the ground state's density of states at the Fermi level from 0.43 to 0.34 per eV per atom."]}, "run_times": {"this_property": ["HSE06 single point with band energies, 3 runs (20 atoms, 18 k-points, spin-polarised): from 30 s to 48 s (both of those: bands at 4 k-points) on 32 vCPUs (Intel Xeon), summing to 1.8 min.", "PBEsol+U single point, 5 runs (20 atoms, 8 k-points, spin-polarised): 22 to 32 s each on 4 vCPUs (Intel Xeon), summing to 2.3 min.", "PBEsol+U search for the lowest filling of the orbitals (20 atoms, 8 k-points, spin-polarised, light settings): 4.7 min on 4 vCPUs (Intel Xeon).", "Together these used 86 vCPU-minutes."]}}